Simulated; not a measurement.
{"formula": "Ba2Ce3S8", "space_group": "C2/m", "property": "band gap", "method": {"name": "HSE06, without phonons or spin–orbit coupling, but for the values that name the coupling", "program": "dft", "known_error": "In our three tests on gaps that end in an empty f level, HSE06 without spin–orbit coupling lay 0 to 1.1 eV above the measured optical gap."}, "notes": ["HSE06's band edges were sought on its k-mesh, at points where the ground state's bands lie at or near their edges, and where its own levels pointed to a narrower gap. So a place that symmetry doesn't fix is usually taken from those bands, and is only rough.", "Coordinates of k are in the reciprocal axes of the conventional cell.", "The remaining notes are on the crystal's structure and ground state.", "r²SCAN leaves the 4f electron of trivalent Ce at the Fermi level, which can make an insulator a metal. A partly filled 4f shell has several states in r²SCAN, and a calculation can end in one that is up to 0.1 eV per atom above the lowest."], "caution": "The crystal's structure or ground state is in some doubt; see the notes after the results.", "values": {"band_gap_eV": 2.23, "gap_type": "indirect", "valence_top_at": "near k = (0.01, 0.52, 0.47)", "conduction_bottom_at": "zone-boundary point k = (0, 0, 0.5)", "least_direct_gap_eV": 2.3, "least_direct_gap_at": "near k = (0.43, 0, −0.43)", "band_gap_with_spin_orbit_eV": 2.13}, "structure": {"cell": {"a": 14.662, "b": 8.336, "c": 7.022, "beta": 110.22}, "sites": [["Ba", "4i", 0.2767, 0, 0.841], ["Ce", "2a", 0, 0, 0], ["Ce", "4h", 0, 0.2581, 0.5], ["S", "4i", 0.1025, 0, 0.4099], ["S", "4i", 0.386, 0, 0.5283], ["S", "8j", 0.1092, 0.2199, 0.8964]], "relaxed_in": "r²SCAN+rVV10", "starting_structure": "a calculated one from the Alexandria database"}, "ground_state": {"method": "r²SCAN+rVV10", "program": "dft", "energy_above_hull_meV_per_atom": 101, "band_gap_eV": 1.36, "magnetic_order": "none"}, "notes_on_the_results": {"notes": ["The gap with spin–orbit coupling is HSE06's, less the 0.10 eV that the coupling takes from the gap in r²SCAN on this structure.", "The remaining notes are on the crystal's structure and ground state.", "Its Ce comes out tetravalent, with no moment, which is doubtful in a compound without N, O, F or Cl: in our tests Ce was trivalent in all 30 such compounds that had a gap and a measured structure, though most of their formulas ask for that. So the real crystal, if it exists, may have moments on Ce, and then a narrower gap or none, whatever the method's usual error."]}, "run_times": {"this_property": ["HSE06 single point with band energies (13 atoms, 48 k-points, bands at 8 k-points): 3.1 min on 32 vCPUs (Intel Xeon).", "r²SCAN single point (13 atoms, 30 k-points): 16 s on 4 vCPUs (Intel Xeon).", "r²SCAN single point (13 atoms, 120 k-points): 21 s on 16 vCPUs (Intel Xeon).", "r²SCAN single point with band energies, 3 runs (13 atoms, 30 k-points): from 14 s (bands at 35 k-points) to 17 s (bands at 60 k-points) on 16 vCPUs (Intel Xeon), summing to 48 s.", "r²SCAN+SOC single point with band energies (13 atoms, 30 k-points, with a search for the band edges over many further k-points): 31 s on 16 vCPUs (Intel Xeon).", "Together these used 2.1 vCPU-hours.", "Of these, the runs added for a study of the band edges with spin–orbit coupling (methods run: r²SCAN, r²SCAN+SOC) used 28 vCPU-minutes.", "A calculation may also rest on runs that weren't added for it."]}}